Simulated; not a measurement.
{"subject": "A step of wet etching: the Ge–Si bond of Ge(OH)₂F–SiH₃, attacked in water by HF, with 3 further water molecules", "context": "The cluster is a free molecule that stands for one site of SiGe, with no lattice to hold it. The etchant is met in dilute HF. Clusters and etchants are crossed systematically, so this needn't be a workable etch, and one step's rate isn't a film's etch rate.", "cluster_smiles": "[OH][Ge:1]([OH])([F])[SiH3:2]", "etchant_smiles": "[FH:3]", "numbered_atoms": "1 is the centre, 2 leaves it, and 3 or an atom like it attacks. Protons on N, O, S and halogens are free to move, so the names are of the starting forms.", "total_charge": 0, "method": {"search": "A learned potential (OrbMol-v2), with a correction for the solvent that we fitted to DFT, searched at random for the complexes, intermediates and saddles, with protons passing directly or by way of the other molecules. It kept only paths on which the named etchant breaks the named bond, though a water may bind the centre too, and which leave the cluster's other bonds whole. So an attack by another of the molecules, on another bond or on a capping group may be faster. Most of that search ran on a quicker network that we taught to copy the potential, which then refined the lowest. All structures are closed shells, so no path by way of radicals, or of the solid's own electrons and holes, was searched.", "structures_and_vibrations": "B3LYP-D4 in PySCF, in a C-PCM continuum of water with SMD's radii (but at least 2 Å for metals), then converged the lowest candidates, followed each saddle downhill to both its ends by relaxations in short steps, and gave the vibrations, by differences of its forces. Its basis is def2-SVP on H to F, and def2-TZVP on heavier atoms without the main groups' f functions, with diffuse functions on N, chalcogens and halogens. Every structure, vibration and energy here is from DFT or beyond. ", "energies": "Final energies are single points by PySCF, in the def2-TZVPD basis with density fitting, in SMD's continuum of water at 25 °C, with SMD18's radii for Br and I and at least 2 Å for each metal. Elements past Kr have def2's scalar-relativistic core potentials, and there is no other relativity, no spin–orbit coupling and no counterpoise correction. The second continuum is C-PCM, with 1.2 times the van der Waals radii (1.32 Å for H, and at least 2.4 Å for metals) and no surface tensions. The values in a vacuum are on the same structures. There most ions with two or more negative charges don't bind their last electrons, which only the basis holds in. CCSD(T) is a composite estimate of its basis limit in a vacuum, with ωB97M-V's solvation energy added: Hartree–Fock in quadruple zeta, MP2's correlation extrapolated from triple and quadruple zeta (both by PySCF), and Psi4's DLPNO-CCSD(T) less its local MP2 in triple zeta, with its normal cut-offs, but for a tight one on pairs and looser ones on triples. The bases are jun-cc-pV(n+d)Z for H, B to F and Al to Cl, cc-pwCVnZ for the d block, and aug-cc-pwCVnZ less its highest diffuse shell for the heavier p block, with core potentials from Cu on. The d block's outer cores and the heavier p block's d shells are correlated, and other cores are frozen. On 14 small reactions of ours, the local approximation was 0.014 eV (0.6% of their mean size) from canonical CCSD(T) on average, and at most 0.04 eV (3%), and bound every complex a little too weakly.", "charges_and_bond_orders": "Charges, Wiberg's bond orders (both in intrinsic atomic orbitals) and frontier levels are ωB97M-V's in SMD. Atoms are numbered by their lines in that point's own structure, and angles are in degrees.", "free_energies": "A free energy adds to each method's energy the zero-point and thermal terms of a rigid rotor and harmonic oscillator, with Grimme's free-rotor entropy for soft modes, at 1 mol/L. Each state is the lowest arrangement that was found for it, with no symmetry number or entropy of conformers, so values are for one bond. Changes of conformer and of hydrogen bonds, the moves of protons away from an intermediate's centre or within the reactants' and products' complexes, and a metal's uptake of water are all taken to be fast.", "barriers_and_rates": "The barrier is the largest rise in free energy along the path, from the separate reactants, their complex, or any intermediate that is reached before that rise's top. B3LYP-D4, with estimated thermal terms, judges which minima off the path are so reached. But where such a minimum seemed deep enough to raise the barrier, and its way in lay within about 30 kJ/mol of that top, ωB97M-V at 25 °C settles it for all methods. Every method's barrier is along the path that is lowest by ωB97M-V, which needn't be its own lowest. Rates are Eyring's, with no tunnelling or recrossing. The continuum is that of pure water at 25 °C at every temperature, which is a rough stand-in for a hot or concentrated bath, and its own entropy is counted in the energy. Bringing molecules together costs a gas's entropy here, so a barrier from the separate reactants probably grows too fast with temperature, by roughly 15 kJ/mol in 100 K, and these rates give no reliable activation energy."}, "known_errors": "These calculations missed their check against measurements, in every method. On 31 measured rates of molecules in water, ωB97M-V's barriers are 13 kJ/mol (17%) off on average, which is over a hundredfold in rate. It orders 49 of 53 clearly different pairs of molecules' rates rightly, but its differences are about as far off as the measured ones are large. Against 19 etch rates of Si, Ge and their compounds, each taken as one site's barrier, it's 27 kJ/mol (30%) off, and orders only 16 of 21 clear pairs rightly, so it doesn't predict selectivities. Its 22 activation energies are 30 kJ/mol (51%) too low on average. No molecule tested an oxidation, fluoride's attack on Si, or any bond of Si or Ge but Si–O, and nothing tested HfO₂, ZrO₂, a low-k film or any III–V compound but AlN. For bonds of Ge, ωB97M-V rightly makes SiGe slower than Si in TMAH, but with a barrier 40 kJ/mol (46%) too high. That of Ge in H₂O₂ is 57 (83%) too high, which wrongly makes it slower than Si there, though it really etches far faster. In our own tests, three new searches in place of the one, with an earlier and less thorough way of following them up, moved 102 barriers by 4 kJ/mol (6%) on average, 13 of them by over 10, and by at most 26. Converging and vibrating the structures again in a triple-zeta basis on every atom moved 21 smaller cases' barriers by 1.2 kJ/mol (1.4%) on average, and by at most 4. The forces leave out the grid's response. Adding it, on a finer grid, moved 34 structures' free energies by 0.3 kJ/mol on average (0.4% of a typical barrier), and by at most 3.", "separate_reactants": {"about": "The zero of every level is the cluster alone at 1 mol/L, and the etchant together with its waters at 1 mol/L, each in the continuum.", "cluster": {"centre": "Ge2", "centre's_charge": 1.39, "centre's_neighbours": [{"atoms": "Ge2–Si5", "group": "SiH₃, which leaves", "length_ang": 2.399, "bond_order": 0.9, "charge": 0.44}, {"atoms": "Ge2–O1", "group": "OH", "length_ang": 1.786, "bond_order": 0.79, "charge": -0.87, "hydrogen_bonds_accepted": 0, "angle_from_the_leaving_atom": 120}, {"atoms": "Ge2–O3", "group": "OH", "length_ang": 1.786, "bond_order": 0.79, "charge": -0.87, "hydrogen_bonds_accepted": 0, "angle_from_the_leaving_atom": 120}, {"atoms": "Ge2–F4", "group": "F", "length_ang": 1.798, "bond_order": 0.58, "charge": -0.6, "hydrogen_bonds_accepted": 0, "angle_from_the_leaving_atom": 108}], "highest_filled_eV": -10.649, "lowest_empty_eV": 0.698}, "etchant_with_its_waters": {"molecules": "HF + 3 H₂O", "highest_filled_eV": -11.694}}, "mechanism": "associative: the centre takes a new group, and the bond breaks afterwards", "lowest_path_found": [{"point": "the reactants' complex", "molecules": "GeSiH₅O₂F + HF + 3 H₂O", "free_energy_at_25_C_kJ_per_mol": {"ωB97M-V": 22.9, "PBE0-D3(BJ)": 17.9, "r²SCAN-D4": 17.3, "LC-ωPBE-D3(BJ)": 22.6, "ωB97M-V in C-PCM": 21.3}, "energy_without_thermal_terms_by_ωB97M-V_kJ_per_mol": -31.2, "centre": "Ge2", "centre's_charge": 1.38, "centre's_neighbours": [{"atoms": "Ge2–Si5", "group": "SiH₃, which leaves", "length_ang": 2.395, "bond_order": 0.92, "charge": 0.45}, {"atoms": "Ge2–O1", "group": "OH", "length_ang": 1.776, "bond_order": 0.82, "charge": -0.85, "hydrogen_bonds_accepted": 1, "angle_from_the_leaving_atom": 114}, {"atoms": "Ge2–O3", "group": "OH", "length_ang": 1.804, "bond_order": 0.74, "charge": -0.84, "hydrogen_bonds_accepted": 1, "angle_from_the_leaving_atom": 118}, {"atoms": "Ge2–F4", "group": "F", "length_ang": 1.793, "bond_order": 0.6, "charge": -0.59, "hydrogen_bonds_accepted": 0, "angle_from_the_leaving_atom": 111}]}, {"point": "saddle 1", "what": "Between the two ends of its descents, Ge2–F6 forms, H20 moves from F6 to O9 and H21 moves from O9 to O7.", "unstable_mode_per_cm": "141i", "that_mode_mostly_changes": ["Ge2–F6", "O9–H20", "F6–H20", "O7–H21"], "free_energy_at_25_C_kJ_per_mol": {"ωB97M-V": 28.1, "PBE0-D3(BJ)": 29.1, "r²SCAN-D4": 20.8, "LC-ωPBE-D3(BJ)": 31.6, "ωB97M-V in C-PCM": 26.0}, "energy_without_thermal_terms_by_ωB97M-V_kJ_per_mol": -27.6, "centre": "Ge2", "centre's_charge": 1.37, "centre's_neighbours": [{"atoms": "Ge2–Si5", "group": "SiH₃, which leaves", "length_ang": 2.388, "bond_order": 0.91, "charge": 0.46}, {"atoms": "Ge2–O1", "group": "OH", "length_ang": 1.809, "bond_order": 0.73, "charge": -0.84, "hydrogen_bonds_accepted": 1, "angle_from_the_leaving_atom": 120}, {"atoms": "Ge2–O3", "group": "OH", "length_ang": 1.802, "bond_order": 0.74, "charge": -0.83, "hydrogen_bonds_accepted": 1, "angle_from_the_leaving_atom": 122}, {"atoms": "Ge2–F4", "group": "F", "length_ang": 1.812, "bond_order": 0.56, "charge": -0.62, "hydrogen_bonds_accepted": 0, "angle_from_the_leaving_atom": 107}, {"atoms": "Ge2–F6", "group": "F", "length_ang": 2.43, "bond_order": 0.14, "charge": -0.59, "hydrogen_bonds_accepted": 1, "angle_from_the_leaving_atom": 77}], "other_changing_bonds": [{"atoms": "F6–H20", "length_ang": 1.139, "bond_order": 0.41}, {"atoms": "O7–H21", "length_ang": 1.562, "bond_order": 0.18}, {"atoms": "O9–H20", "length_ang": 1.21, "bond_order": 0.42}, {"atoms": "O9–H21", "length_ang": 1.024, "bond_order": 0.66}]}, {"point": "intermediate 1", "what": "an adduct", "molecules": "GeSiH₅O₂F₂⁻ + H₃O⁺ + 2 H₂O", "free_energy_at_25_C_kJ_per_mol": {"ωB97M-V": 22.1, "PBE0-D3(BJ)": 22.7, "r²SCAN-D4": 11.6, "LC-ωPBE-D3(BJ)": 25.7, "ωB97M-V in C-PCM": 23.1}, "energy_without_thermal_terms_by_ωB97M-V_kJ_per_mol": -46.4, "centre": "Ge2", "centre's_charge": 1.38, "centre's_neighbours": [{"atoms": "Ge2–Si5", "group": "SiH₃, which leaves", "length_ang": 2.389, "bond_order": 0.91, "charge": 0.42}, {"atoms": "Ge2–O1", "group": "OH", "length_ang": 1.839, "bond_order": 0.67, "charge": -0.82, "hydrogen_bonds_accepted": 1, "angle_from_the_leaving_atom": 123}, {"atoms": "Ge2–O3", "group": "OH", "length_ang": 1.824, "bond_order": 0.7, "charge": -0.84, "hydrogen_bonds_accepted": 1, "angle_from_the_leaving_atom": 125}, {"atoms": "Ge2–F4", "group": "F", "length_ang": 1.914, "bond_order": 0.43, "charge": -0.63, "hydrogen_bonds_accepted": 1, "angle_from_the_leaving_atom": 95}, {"atoms": "Ge2–F6", "group": "F", "length_ang": 1.912, "bond_order": 0.44, "charge": -0.68, "hydrogen_bonds_accepted": 0, "angle_from_the_leaving_atom": 91}]}, {"point": "saddle 2", "what": "Between the two ends of its descents, Ge2–Si5 breaks and H19 moves from O8 to Si5.", "unstable_mode_per_cm": "1185i", "that_mode_mostly_changes": ["O8–H19", "Si5–H19"], "free_energy_at_25_C_kJ_per_mol": {"ωB97M-V": 192.2, "PBE0-D3(BJ)": 187.8, "r²SCAN-D4": 164.2, "LC-ωPBE-D3(BJ)": 196.1, "ωB97M-V in C-PCM": 193.1}, "energy_without_thermal_terms_by_ωB97M-V_kJ_per_mol": 138.4, "centre": "Ge2", "centre's_charge": 1.6, "centre's_neighbours": [{"atoms": "Ge2–Si5", "group": "SiH₄, which leaves", "length_ang": 2.66, "bond_order": 0.39, "charge": 0.57}, {"atoms": "Ge2–O1", "group": "OH", "length_ang": 1.785, "bond_order": 0.77, "charge": -0.86, "hydrogen_bonds_accepted": 0, "angle_from_the_leaving_atom": 106}, {"atoms": "Ge2–O3", "group": "OH", "length_ang": 1.793, "bond_order": 0.74, "charge": -0.83, "hydrogen_bonds_accepted": 1, "angle_from_the_leaving_atom": 137}, {"atoms": "Ge2–F4", "group": "F", "length_ang": 1.826, "bond_order": 0.51, "charge": -0.62, "hydrogen_bonds_accepted": 0, "angle_from_the_leaving_atom": 83}, {"atoms": "Ge2–F6", "group": "F", "length_ang": 1.875, "bond_order": 0.46, "charge": -0.61, "hydrogen_bonds_accepted": 1, "angle_from_the_leaving_atom": 86}], "other_changing_bonds": [{"atoms": "Si5–H19", "length_ang": 1.737, "bond_order": 0.45}, {"atoms": "O8–H19", "length_ang": 1.465, "bond_order": 0.2}]}, {"point": "the products' complex", "molecules": "GeH₃O₃F₂⁻ + SiH₄ + H₃O⁺ + H₂O", "free_energy_at_25_C_kJ_per_mol": {"ωB97M-V": 2.0, "PBE0-D3(BJ)": 17.4, "r²SCAN-D4": -4.9, "LC-ωPBE-D3(BJ)": 7.0, "ωB97M-V in C-PCM": 8.3}, "energy_without_thermal_terms_by_ωB97M-V_kJ_per_mol": -49.2, "centre": "Ge2", "centre's_charge": 1.81, "centre's_neighbours": [{"atoms": "Ge2–Si5", "group": "SiH₄, which leaves", "length_ang": 4.407, "bond_order": 0, "charge": 0.57}, {"atoms": "Ge2–O1", "group": "OH", "length_ang": 1.792, "bond_order": 0.75, "charge": -0.87, "hydrogen_bonds_accepted": 0}, {"atoms": "Ge2–O3", "group": "OH", "length_ang": 1.826, "bond_order": 0.65, "charge": -0.81, "hydrogen_bonds_accepted": 1}, {"atoms": "Ge2–F4", "group": "F", "length_ang": 1.861, "bond_order": 0.48, "charge": -0.65, "hydrogen_bonds_accepted": 0}, {"atoms": "Ge2–F6", "group": "F", "length_ang": 1.828, "bond_order": 0.51, "charge": -0.64, "hydrogen_bonds_accepted": 0}, {"atoms": "Ge2–O7", "group": "OH", "length_ang": 1.81, "bond_order": 0.7, "charge": -0.84, "hydrogen_bonds_accepted": 1}]}], "barrier": {"at_25_C_kJ_per_mol": {"ωB97M-V": 192.2, "PBE0-D3(BJ)": 187.8, "r²SCAN-D4": 164.2, "LC-ωPBE-D3(BJ)": 196.1, "ωB97M-V in C-PCM": 193.1}, "range_over_the_methods_kJ_per_mol": 31.9, "that_range_as_percent_of_ωB97M-V's_barrier": 17, "by_ωB97M-V_it_runs": "from the separate reactants to saddle 2", "its_parts_by_ωB97M-V_kJ_per_mol": {"energy_in_a_vacuum": 118.8, "the_continuum": 19.7, "zero_point_energy": 0.5, "thermal_enthalpy": -0.7, "minus_T_times_entropy": 54.0}, "the_same_rise_by_the_structures'_B3LYP-D4_kJ_per_mol": 201.9}, "rates": [{"celsius": 25, "barrier_by_ωB97M-V_kJ_per_mol": 192.2, "log10_of_the_rate_per_second_with_1_mol_per_L_of_etchant": {"ωB97M-V": -20.9, "PBE0-D3(BJ)": -20.1, "r²SCAN-D4": -16.0, "LC-ωPBE-D3(BJ)": -21.6, "ωB97M-V in C-PCM": -21.0}, "log10_of_the_dilute_rate_constant_from_the_separate_reactants_by_ωB97M-V_L_per_mol_s": -20.9}, {"celsius": 80, "barrier_by_ωB97M-V_kJ_per_mol": 202.3, "log10_of_the_rate_per_second_with_1_mol_per_L_of_etchant": {"ωB97M-V": -17.1, "PBE0-D3(BJ)": -16.4, "r²SCAN-D4": -12.9, "LC-ωPBE-D3(BJ)": -17.6, "ωB97M-V in C-PCM": -17.2}}], "another_path": {"mechanism": "direct: no adduct of the new group was found to lie on the path", "points": ["the reactants' complex", {"point": "saddle 3", "what": "Between the two ends of its descents, Ge2–F6 forms, Ge2–Si5 breaks, H18 moves from O7 to O8, H19 moves from O8 to Si5 and H21 moves from F6 to O7.", "unstable_mode_per_cm": "1285i", "that_mode_mostly_changes": ["O8–H19", "Si5–H19"], "free_energy_at_25_C_kJ_per_mol": {"ωB97M-V": 197.3, "PBE0-D3(BJ)": 192.9, "r²SCAN-D4": 169.2, "LC-ωPBE-D3(BJ)": 201.4, "ωB97M-V in C-PCM": 201.2}, "energy_without_thermal_terms_by_ωB97M-V_kJ_per_mol": 143.9, "centre": "Ge2", "centre's_charge": 1.58, "centre's_neighbours": [{"atoms": "Ge2–Si5", "group": "SiH₄, which leaves", "length_ang": 2.645, "bond_order": 0.42, "charge": 0.52}, {"atoms": "Ge2–O1", "group": "OH", "length_ang": 1.791, "bond_order": 0.76, "charge": -0.87, "hydrogen_bonds_accepted": 0, "angle_from_the_leaving_atom": 107}, {"atoms": "Ge2–O3", "group": "OH", "length_ang": 1.771, "bond_order": 0.8, "charge": -0.88, "hydrogen_bonds_accepted": 0, "angle_from_the_leaving_atom": 135}, {"atoms": "Ge2–F4", "group": "F", "length_ang": 1.838, "bond_order": 0.5, "charge": -0.63, "hydrogen_bonds_accepted": 0, "angle_from_the_leaving_atom": 81}, {"atoms": "Ge2–F6", "group": "F", "length_ang": 1.886, "bond_order": 0.45, "charge": -0.61, "hydrogen_bonds_accepted": 1, "angle_from_the_leaving_atom": 86}], "other_changing_bonds": [{"atoms": "Si5–H19", "length_ang": 1.77, "bond_order": 0.43}, {"atoms": "O8–H19", "length_ang": 1.407, "bond_order": 0.24}]}, "the products' complex"], "barrier_at_25_C_kJ_per_mol": {"ωB97M-V": 197.3, "PBE0-D3(BJ)": 192.9, "r²SCAN-D4": 169.2, "LC-ωPBE-D3(BJ)": 201.4, "ωB97M-V in C-PCM": 201.2}}, "other_minima": [{"point": "intermediate 2", "what": "an adduct", "molecules": "GeSiH₆O₂F₂ + 3 H₂O", "free_energy_at_25_C_kJ_per_mol": {"ωB97M-V": 9.4, "PBE0-D3(BJ)": 14.9, "r²SCAN-D4": 8.4, "LC-ωPBE-D3(BJ)": 14.1, "ωB97M-V in C-PCM": 6.0}, "energy_without_thermal_terms_by_ωB97M-V_kJ_per_mol": -46.3, "centre": "Ge2", "centre's_charge": 1.4, "centre's_neighbours": [{"atoms": "Ge2–Si5", "group": "SiH₃, which leaves", "length_ang": 2.393, "bond_order": 0.91, "charge": 0.43}, {"atoms": "Ge2–O1", "group": "OH₂", "length_ang": 2.086, "bond_order": 0.37, "charge": -0.73, "hydrogen_bonds_accepted": 0, "angle_from_the_leaving_atom": 93}, {"atoms": "Ge2–O3", "group": "OH", "length_ang": 1.81, "bond_order": 0.73, "charge": -0.84, "hydrogen_bonds_accepted": 1, "angle_from_the_leaving_atom": 127}, {"atoms": "Ge2–F4", "group": "F", "length_ang": 1.791, "bond_order": 0.6, "charge": -0.59, "hydrogen_bonds_accepted": 0, "angle_from_the_leaving_atom": 123}, {"atoms": "Ge2–F6", "group": "F", "length_ang": 1.868, "bond_order": 0.49, "charge": -0.65, "hydrogen_bonds_accepted": 0, "angle_from_the_leaving_atom": 94}]}], "net_reaction": {"about": "That bond's reaction with the neutral reagent, between separate molecules in the continuum with no explicit water, each at 1 mol/L but for water, which is pure. Against eight measured equilibria, ωB97M-V's net reactions are 28 kJ/mol (109%) too favourable for the four in which HF replaces a borate's OH, and 6 (47%) off on average for the rest. Against the NBS tables (Wagman et al., J. Phys. Chem. Ref. Data 11, Suppl. 2, 1982), ωB97M-V in SMD hydrates a lone HF 14 kJ/mol (43%) too weakly, and a water 4 kJ/mol (16%) too strongly, which by itself makes the side with HF too high.", "smiles": "F + [OH][Ge]([OH])([F])[SiH3] >> [OH][Ge]([OH])([F])[F] + [SiH4]", "free_energy_at_25_C_kJ_per_mol": {"ωB97M-V": -35.5, "PBE0-D3(BJ)": -22.2, "r²SCAN-D4": -36.5, "LC-ωPBE-D3(BJ)": -30.2, "CCSD(T)": -29.1, "ωB97M-V in C-PCM": -35.2}, "energy_without_thermal_terms_by_ωB97M-V_kJ_per_mol": -26.2}, "other_saddles_or_held_points": {"about": "These are the structures' own B3LYP-D4 energies, with no thermal terms, above the reactants' complex. None is on the paths above.", "list": [{"between": ["the reactants' complex", "intermediate 2"], "is_a_saddle": true, "energy_kJ_per_mol": 32.6, "changing_bonds_ang": ["Ge–F 2.92", "O–H 1.14", "F–H 1.44", "O–H 1.03", "O–H 1.29"]}, {"between": ["the products' complex", "intermediate 2"], "is_a_saddle": true, "energy_kJ_per_mol": 198.9, "changing_bonds_ang": ["Ge–Si 2.65", "Si–H 1.76", "O–H 1.42"]}]}, "starts_in_the_search": 8041, "series": ["Ge–SiH₃, with OH or F on the centre, in which what changes is the number of F groups on the centre", "Ge(OH)₂F–SiH₃ with each etchant"], "structures_ang": {"the separate cluster": ["O 2.131 -0.605 -0.265", "Ge 0.575 0.256 -0.428", "O 1.147 1.914 -0.097", "F 0.268 0.257 -2.200", "Si -1.381 -0.589 0.675", "H 2.027 -1.571 -0.254", "H 0.423 2.560 -0.043", "H -1.614 -1.950 0.143", "H -1.088 -0.604 2.125", "H -2.489 0.333 0.343"], "the reactants' complex": ["O -0.156 0.750 1.135", "Ge 1.436 0.653 0.353", "O 1.418 -0.944 -0.486", "F 2.590 0.364 1.693", "Si 2.031 2.599 -0.909", "F -1.871 -3.024 0.386", "O -2.156 0.759 -0.798", "O -0.879 -1.490 2.410", "O -1.064 -1.644 -1.378", "H -0.420 -0.084 1.623", "H 2.173 -1.077 -1.084", "H 2.054 3.737 0.035", "H 3.362 2.339 -1.500", "H 0.987 2.757 -1.945", "H -1.523 -2.423 -0.413", "H -1.487 0.896 -0.087", "H -1.987 1.464 -1.443", "H -1.564 -1.334 3.078", "H -1.293 -2.088 1.748", "H -1.527 -0.767 -1.278", "H -0.124 -1.443 -1.139"], "saddle 1": ["O 0.722 0.939 1.118", "Ge 1.313 0.269 -0.455", "O -0.064 0.188 -1.614", "F 2.000 1.802 -1.135", "Si 3.075 -1.342 -0.476", "F 0.238 -1.752 0.360", "O -2.020 1.045 1.357", "O -2.297 1.800 -1.283", "O -1.985 -1.517 1.081", "H 1.156 1.786 1.317", "H -0.465 -0.697 -1.606", "H 3.254 -1.825 0.910", "H 2.673 -2.431 -1.393", "H 4.301 -0.668 -0.963", "H -1.035 1.106 1.364", "H -2.256 1.394 0.463", "H -2.126 -1.950 1.939", "H -1.469 1.302 -1.477", "H -2.085 2.727 -1.469", "H -0.836 -1.666 0.731", "H -2.097 -0.510 1.231"], "intermediate 1": ["O 0.545 0.188 1.446", "Ge -0.332 -1.122 0.500", "O 0.497 -1.481 -1.085", "F -1.262 0.283 -0.408", "Si -2.315 -2.198 1.285", "F 0.768 -2.425 1.363", "O -0.725 2.856 -0.775", "O 2.163 0.476 -1.957", "O 1.580 2.019 -0.009", "H 1.169 -0.226 2.065", "H 1.060 -2.265 -0.972", "H -2.309 -3.589 0.771", "H -3.529 -1.486 0.822", "H -2.263 -2.210 2.767", "H -1.201 3.416 -0.141", "H -1.075 1.941 -0.640", "H 0.727 2.500 -0.306", "H 1.858 0.813 -2.814", "H 1.539 -0.262 -1.721", "H 1.877 1.469 -0.833", "H 1.228 1.304 0.644"], "saddle 2": ["O -1.357 -1.619 -2.375", "Ge -0.762 -0.818 -0.894", "O -0.294 -1.886 0.467", "F -2.459 -0.616 -0.250", "Si -0.967 1.796 -1.345", "F 0.984 -0.662 -1.559", "O 2.724 0.407 0.290", "O 0.348 1.305 1.185", "O -0.692 -0.533 2.853", "H -0.630 -1.761 -3.004", "H 0.647 -2.124 0.418", "H 0.294 2.524 -1.581", "H -1.555 1.291 -2.606", "H -1.955 2.518 -0.522", "H -0.106 -0.850 3.558", "H 1.279 1.002 1.000", "H 3.156 -0.283 0.816", "H -0.006 0.704 1.900", "H -0.331 0.853 -0.033", "H -0.587 -1.179 2.117", "H 2.269 -0.070 -0.435"], "the products' complex": ["O 2.265 0.605 -0.915", "Ge 0.552 0.079 -0.901", "O -0.444 0.235 0.621", "F 1.033 -1.649 -0.407", "Si 2.720 -0.288 2.917", "F 0.029 1.770 -1.357", "O -0.284 -0.543 -2.381", "O -2.884 0.211 -2.284", "O -2.873 0.769 0.139", "H 2.840 -0.142 -0.683", "H -2.939 0.545 -0.905", "H 3.409 -0.462 4.221", "H 3.589 -0.798 1.829", "H 1.445 -1.046 2.929", "H -0.184 -1.507 -2.439", "H -1.886 0.578 0.403", "H -0.367 -0.569 1.162", "H 2.439 1.151 2.696", "H -3.466 -0.539 -2.486", "H -3.039 1.720 0.262", "H -1.954 -0.118 -2.419"], "saddle 3": ["O 2.831 -1.184 0.478", "Ge 1.481 -0.195 -0.163", "O 1.348 1.471 0.421", "F 2.492 0.281 -1.622", "Si 0.270 -1.644 -2.014", "F 0.268 -0.977 1.052", "O -2.128 0.256 1.028", "O -1.244 0.774 -1.412", "O -0.534 2.146 2.292", "H 2.536 -1.692 1.252", "H 0.683 1.617 1.142", "H 0.359 -1.131 -3.395", "H 1.374 -2.577 -1.698", "H -1.041 -2.237 -1.680", "H -1.264 1.556 2.004", "H -0.884 1.679 -1.444", "H -2.962 -0.206 1.203", "H -1.707 0.680 -0.526", "H -0.141 -0.088 -1.276", "H -0.332 1.870 3.199", "H -1.407 -0.400 1.158"], "intermediate 2": ["O -0.934 0.314 0.932", "Ge 1.057 0.880 0.667", "O 1.412 -0.881 0.442", "F 0.965 1.260 2.415", "Si 0.514 2.480 -1.027", "F 2.874 1.310 0.672", "O -1.198 -1.543 2.837", "O -1.989 -0.607 -1.315", "O 0.339 -1.883 -1.900", "H -1.058 -0.390 1.631", "H 2.374 -1.013 0.410", "H 1.301 2.103 -2.225", "H -0.937 2.456 -1.312", "H 0.939 3.804 -0.516", "H -2.048 -2.011 2.813", "H -0.533 -2.238 2.703", "H -1.183 -1.066 -1.666", "H -1.373 -0.027 0.094", "H -2.161 0.119 -1.934", "H 0.788 -1.550 -1.086", "H 0.849 -1.517 -2.638"]}, "run_times": ["search by a learned potential (OrbMol-v2) plus a model of solvation, 2 runs (11 to 21 atoms): 238 to 1,042 s each on 16 vCPUs (AMD EPYC, Intel Xeon).", "convergence of saddles, with the descents to their ends, by B3LYP-D4 in C-PCM water, in PySCF, 5 runs (21 atoms): 420 to 923 s each on 8 vCPUs (AMD EPYC, Intel Xeon).", "relaxation of the lowest candidates by B3LYP-D4 in C-PCM water, in PySCF, 4 runs (21 atoms): 257 to 412 s each on 8 vCPUs (AMD EPYC, Intel Xeon).", "vibrations by B3LYP-D4 in C-PCM water, in PySCF, 7 runs (21 atoms): 349 to 611 s each on 16 vCPUs (AMD EPYC, Intel Xeon).", "def2-TZVPD single points in PySCF, in four functionals in SMD water, and in ωB97M-V also in C-PCM and a vacuum, 13 runs (2 to 21 atoms): 11 to 947 s each on 4 vCPUs (AMD EPYC, Intel Xeon).", "search by a learned potential (OrbMol-v2) plus a model of solvation, 4 runs (2 to 10 atoms): 11 to 128 s each on 4 vCPUs (AMD EPYC).", "relaxation of the lowest candidates by B3LYP-D4 in C-PCM water, in PySCF, 5 runs (2 to 11 atoms): 12 to 117 s each on 4 vCPUs (AMD EPYC, Intel Xeon).", "vibrations by B3LYP-D4 in C-PCM water, in PySCF, 5 runs (2 to 11 atoms): 7 to 150 s each on 4 vCPUs (AMD EPYC)."]}